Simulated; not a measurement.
{"formula": "Ti2MoMn3", "space_group": "P4/mmm", "property": "magnetic ordering temperature, exchange couplings and magnons", "method": {"name": "r²SCAN linear response, with a classical Monte Carlo", "program": "The DFT code and UppASD 6.0.2"}, "notes": ["The spins are turned slightly, with all the electrons free to relax, and the energy is mapped on E = −Σ J e·e over pairs of unit vectors, so a positive J favours parallel spins.", "The response is on a k-mesh of 1,152 points, with 72 empty bands and a smearing of 0.1 eV.", "The Curie–Weiss temperature is much rougher than an ordering temperature, and can have the wrong sign where couplings compete.", "A coupling's neighbours are the number of such pairs that an atom of its first site has, on average.", "An element's sites are numbered as they come in the structure.", "The remaining notes are on the crystal's structure and ground state.", "r²SCAN can give a metal moments that are too large, or that the real one lacks, and can choose the wrong order."], "caution": "Some of these results are doubtful; see the notes after them.", "values": {"mean_field_temperature_K": 601, "curie_weiss_temperature_K": 558, "model_keeps_the_order": true, "magnon_bandwidth_meV": 399, "mean_spins_within_spheres_μB": {"Mn1": 1.3, "Mn2": 0.34}, "chief_couplings": [{"pair": "Mn2–Mn2", "distance_Å": 2.89, "neighbours": 1, "J_meV": 0.6}, {"pair": "Mn2–Mn2", "distance_Å": 2.97, "neighbours": 4, "J_meV": -0.09}, {"pair": "Mn2–Mn2", "distance_Å": 4.15, "neighbours": 4, "J_meV": -0.2}, {"pair": "Mn1–Mn1", "distance_Å": 2.97, "neighbours": 4, "J_meV": 26.9}, {"pair": "Mn1–Mn1", "distance_Å": 4.2, "neighbours": 4, "J_meV": 7.3}, {"pair": "Mn1–Mn1", "distance_Å": 5.94, "neighbours": 4, "J_meV": 1.5}, {"pair": "Mn1–Mn1", "distance_Å": 6.64, "neighbours": 8, "J_meV": 0.9}, {"pair": "Mn1–Mn2", "distance_Å": 3.02, "neighbours": 2, "J_meV": 2.8}, {"pair": "Mn1–Mn2", "distance_Å": 4.24, "neighbours": 8, "J_meV": 1.9}, {"pair": "Mn1–Mn2", "distance_Å": 5.17, "neighbours": 8, "J_meV": 0.8}]}, "structure": {"cell": {"a": 2.97, "c": 8.939}, "sites": [["Ti", "2g", 0, 0, 0.3333], ["Mo", "1a", 0, 0, 0], ["Mn", "1d", 0.5, 0.5, 0.5], ["Mn", "2h", 0.5, 0.5, 0.1618]], "relaxed_in": "r²SCAN", "starting_structure": "a calculated one from the Alexandria database"}, "ground_state": {"method": "r²SCAN", "program": "dft", "energy_above_hull_meV_per_atom": 73, "magnetic_order": "ferromagnetic"}, "notes_on_the_results": {"notes": ["In this calculation it is a metal. The moments on Ti (0.39 μB) and Mo (0.22 μB) count as induced, and not as spins.", "All of one atom's couplings add up to: Mn1 +181, Mn2 +17.7 meV. The model fades them out between 7 and 14 Å, and each sum is of the faded ones, though the chief couplings are given whole.", "In the model this order is stable against every small turn, so no spiral, canting or other order lies lower.", "Near its ordering temperature its more weakly coupled spins have lost most of their order, which loosens the ties among the rest. So that temperature is from a second Monte Carlo, on a larger sample that is shaped for the stiffness left there. It is only an estimate, and may be the temperature at which the order spreads across one of that sample's layers. Pairs with the small moments of Mn2 carry 37% of the couplings. Such moments change their size as they turn, which the model leaves out, so the temperatures are rough.", "The magnons are from linear spin-wave theory without anisotropy, and the stiffness D of ħω = Dq² is 1200 meV Å², the geometric mean of three principal values that run from 550 to 1800. That is an exchange stiffness A of 4.7 pJ/m. The stiffness is for the crystal's own net moment, which is 0.39 times the sum of the model's spins. With the two so far apart, neither stiffness is given as a value. The higher magnons would be broadened by the electrons' spin flips."]}, "run_times": {"this_property": ["r²SCAN single point (6 atoms, 243 k-points, spin-polarised, light settings): 8 s on 4 vCPUs (AMD EPYC).", "r²SCAN single point with exchange couplings (6 atoms, 1,152 k-points, spin-polarised): 8.2 min on 16 vCPUs (AMD EPYC).", "UppASD, classical Heisenberg Monte Carlo temperature scan with the model's ground state and spin waves (3 spins and 690 couplings per cell, supercells of some thousands of spins): 27 s on 16 vCPUs (Intel Xeon).", "UppASD, classical Heisenberg Monte Carlo temperature scan on a larger sample (a supercell of some tens of thousands of spins): 4.0 min on 16 vCPUs (AMD EPYC).", "Together these used 3.4 vCPU-hours."]}}